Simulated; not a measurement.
{"material": "amorphous Zr₂Al₂O₇", "defect": "interstitial Cl", "method": "These results are calculated by density functional theory, in the hybrid HSE06 unless a key names another functional. The film is modelled by 6 periodic cells, with no surface, which were chosen from 8 for a low energy and a wide gap. First the learned potential PET-MAD-S 1.6 quenched them from the melt at about 60 K/ps, with springs to keep hot anions from pairing. r²SCAN then aged each by keeping whichever of over 100 local disturbances lowered it, and r²SCAN+rVV10 relaxed it to zero stress. Plain r²SCAN then relaxed its atoms once more. Each site is a random hollow of a cell. The film only relaxes about the defect, and isn't melted or annealed with it, so an impurity that was there during growth may be bonded otherwise. The search can move the defect by a bond or more, and to another place at each charge. Our plane-wave PAW DFT code relaxed each charge at fixed volume and spin, first in r²SCAN (500 eV) from distorted starts and from the neighbouring charges' structures, and then in HSE06 (450 eV) from the best of those, at Γ. Spin–orbit coupling and zero-point motion are left out. Charged cells have Kumagai and Oba's correction, and vertical levels that of Gake et al., both in our own code, with the film's dielectric constants from perturbation theory in r²SCAN, at Γ in one to three of its cells.", "known_error": "In our tests, mostly on vacancies, H and main-group guests in oxides and nitrides, a site's thermodynamic level in HSE06 moved by 0.05 eV in VASP at the same structures (root mean square), by 0.2 in a cell four times as large, and by 0.2 with 60% more starts, which moved a mean of six sites by 0.1. Most hardly moved, and a few by 1 eV or more. Those starts moved HSE06's vertical levels by 0.4 eV, and formation energies in both HSE06 and r²SCAN by 0.2, apart from two sites in Si₃N₄. Where we compared them, HSE06's gaps of such cells lay from about 1.5 eV under measured ones (SiO₂ and AlN) to about 1 over (Nb₂O₅), so whether a level near an edge is in a real film's gap isn't settled.", "check_against_measurements": "In HSE06, eleven vertical levels in amorphous oxides were 0.9 eV from measured absorption, photoemission and detrapping energies (root mean square), which misses our bar of 0.6, though an absorption also has the attraction that these leave out. The error in a change was 1.2 eV, against 2.1 for predicting none. HSE06's thermodynamic levels in two silicate glasses failed against redox potentials in melts: under 80% of pairs were in order, and changes were worse than predicting none. A melt compensates each charge and these cells don't, and the errors follow the defect's charge, by about 1 eV for each unit.", "definitions": "A level is the Fermi level at which two relaxed charges are equal in energy, whatever barrier lies between them. A vertical level keeps the atoms of its first charge, and has no attraction between electron and hole. Each method's edges are its own highest filled and lowest empty levels of the same cell with nothing added. They can be tail states, and they and the film's own traps can lie on the miscoordinated atoms that a fast quench leaves. U is the level at which a charge gains an electron less that at which it loses one. It is given only at sites where every carrier is on or beside the defect, so its mean needn't be the difference of the mean levels. A carrier counts as spread if under about half of it lies in a sphere of 15 atoms' volume. So small a cell can't hold a shallow, hydrogen-like state. A state with no unpaired electron is spin-restricted. Each method has its own state of each charge, which is the lowest that it found, except that one with a spread carrier has to be 0.7 eV lower to count, and one with a carrier trapped elsewhere 0.5 eV. Charges that weren't tried can be lower, as the film itself can trap further carriers. A bond is any contact within 0.45 Å of the covalent radii's sum that no third atom bridges at over 80°. Formation energies have the Fermi level at the method's own valence edge, and exchange atoms with Cl₂ molecules. They leave out what the glass itself gained, where undoing the defect shows a gain. An atom's spin or share is that in its Voronoi cell.", "charges_tried": ["+1", "0", "−1"], "site": "2 of 6", "place_angstrom": [0.16, 9.65, 5.24], "the_host_cells_atoms_by_number_of_bonds_in_r2scan": {"Al": {"4": 7, "5": 10, "6": 3}, "O": {"2": 1, "3": 44, "4": 24, "5": 1}, "Zr": {"5": 1, "6": 4, "7": 10, "8": 5}}, "structure_before_relaxing_made_from_the_r2scan_host": {"lattice_angstrom": [[10.906, -0.056, -0.169], [-0.057, 10.584, 0.031], [-0.17, 0.031, 10.558]], "positions_angstrom": {"Al1": [3.55, 3.93, 9.39], "Al2": [6.1, 5.06, 1.66], "Al3": [6.37, 8.73, 8.16], "Al4": [2.34, 6.41, 5.36], "Al5": [7.37, 2.56, -0.12], "Al6": [3.26, 8.27, 7.89], "Al7": [9.19, 10.02, 7.3], "Al8": [7.34, 7.09, 10.39], "Al9": [6.21, 3.18, 7.43], "Al10": [3.85, 9.82, 2.45], "Al11": [1.69, 1.82, 9.35], "Al12": [5.55, 7.2, 3.31], "Al13": [10.15, 10.46, 10.35], "Al14": [8.52, 5.2, 7.94], "Al15": [10.39, 1.71, 5.35], "Al16": [9.75, 10.48, 2.83], "Al17": [2.32, 9.44, 0.17], "Al18": [3.51, 9.02, 5.2], "Al19": [0.51, 7.87, 9.12], "Al20": [1.7, 11.08, 6.83], "O21": [8.63, 7.05, 11.61], "O22": [9.28, 9.27, 5.56], "O23": [7.06, 4.76, 7.01], "O24": [3.32, 0.02, 4.25], "O25": [10.43, 8.75, 7.73], "O26": [4.67, 5.93, 2.3], "O27": [8.99, 6.41, 6.73], "O28": [6.18, 1.02, -0.25], "O29": [7.41, 1.8, 1.68], "O30": [6.36, 7.21, 7.3], "O31": [5.49, 0.22, 2.3], "O32": [6.04, 6.27, 0.26], "O33": [1.94, 3.55, 8.69], "O34": [9.99, 4.17, 8.03], "O35": [9.24, 3.93, 2.27], "O36": [2.39, 9.46, 6.8], "O37": [4.09, 9.04, 0.71], "O38": [6.7, 1.2, 4.71], "O39": [6.93, 7.88, 4.49], "O40": [4.21, 8.38, 3.57], "O41": [0.64, 4.02, 0.69], "O42": [9.15, 10.62, 1.08], "O43": [0.5, 9.16, -0.08], "O44": [4.7, 9.33, 8.39], "O45": [0.96, 0.86, 5.25], "O46": [6.14, 3.69, 0.49], "O47": [4.06, 6.75, 8.67], "O48": [0.84, 3.34, 3.15], "O49": [7.54, 2.78, 8.6], "O50": [1.65, 8.02, 4.74], "O51": [10.92, 3.38, 5.59], "O52": [9.26, 1.2, 6.61], "O53": [9.32, 6.59, 4.29], "O54": [0.67, 1.4, 7.9], "O55": [0.88, 6.72, 7.64], "O56": [3.35, 5.02, 0.09], "O57": [2.49, 0.24, 9.57], "O58": [-0.05, 6.53, 10.08], "O59": [3.41, 3.38, 2.35], "O60": [6.54, 8.3, 1.95], "O61": [11.32, 0.77, 2.28], "O62": [11.07, 1.51, 10.19], "O63": [7.11, 5.95, 2.95], "O64": [2.27, 8.2, 9.41], "O65": [4.89, 4.11, 8.3], "O66": [5.38, 5.88, 4.95], "O67": [2.07, 9.42, 2.02], "O68": [2.35, 6.92, 1.37], "O69": [2.64, 5.55, 3.83], "O70": [3.66, 2.33, 10.12], "O71": [8.97, 2.99, 10.47], "O72": [9.2, 0.17, 8.93], "O73": [9.46, 1.5, 3.8], "O74": [3.62, 7.45, 6.23], "O75": [7.02, 8.71, 9.83], "O76": [3.27, 2.56, 4.76], "O77": [5.43, 3.31, 5.74], "O78": [3.28, 1.29, 7.22], "O79": [8.42, 4.11, 4.71], "O80": [0.2, 5.95, 2.46], "O81": [8.19, 5.76, 9.53], "O82": [10.3, 8.76, 2.85], "O83": [5.84, 3.52, 2.98], "O84": [8.05, 9.89, 3.18], "O85": [5.15, 9.82, 5.7], "O86": [5.7, 1.45, 7.48], "O87": [7.44, 9.72, 7.21], "O88": [2.92, 5.02, 6.4], "O89": [0.59, 5.84, 5.43], "O90": [3.26, 0.96, 1.84], "Zr91": [4.24, 4.26, 4.19], "Zr92": [4.08, 6.97, 0.2], "Zr93": [8.42, 7.77, 2.87], "Zr94": [4.92, 5.83, 7.11], "Zr95": [7.63, 2.58, 3.56], "Zr96": [2.12, 1.52, 3.42], "Zr97": [1.18, 7.86, 2.78], "Zr98": [10.49, 2.47, 1.46], "Zr99": [7.51, 5.91, 5.24], "Zr100": [4.69, 1.32, 5.65], "Zr101": [6.97, 10.15, 1.22], "Zr102": [7.13, 9.82, 5.18], "Zr103": [10.48, 7.59, 5.98], "Zr104": [9.57, 2.16, 8.51], "Zr105": [4.47, 0.68, 8.89], "Zr106": [0.96, 4.65, 7.22], "Zr107": [4.93, 2.12, 1.46], "Zr108": [10.36, 4.63, 3.93], "Zr109": [2.13, 4.92, 1.82], "Zr110": [9.77, 5.38, 10.95], "Cl111": [0.16, 9.65, 5.24]}}, "gap_in_hse06_ev": 5.45, "gap_in_r2scan_ev": 4.21, "levels": [{"charges": "+1/0", "above_valence_edge_in_hse06_ev": 2.2, "below_conduction_edge_in_hse06_ev": 3.24, "above_valence_edge_in_r2scan_ev": 1.14}, {"charges": "0/−1", "above_valence_edge_in_hse06_ev": 1.14, "below_conduction_edge_in_hse06_ev": 4.31, "above_valence_edge_in_r2scan_ev": 0.45}, {"charges": "+1/−1", "above_valence_edge_in_hse06_ev": 1.67, "below_conduction_edge_in_hse06_ev": 3.78, "above_valence_edge_in_r2scan_ev": 0.79}], "vertical_levels": [{"from_charge": "0", "to_charge": "−1", "above_valence_edge_in_hse06_ev": 3.04, "below_conduction_edge_in_hse06_ev": 2.4}], "u_by_charge_in_hse06_ev": {"0": -1.06}, "states_in_hse06": [{"charge": "+1", "unpaired_electrons": 0, "carriers": "on or beside the defect", "lowest_of_the_charges_tried_at_fermi_levels": "below 1.67 eV", "formation_energy_in_hse06_ev": -0.35, "formation_energy_in_r2scan_ev": 0.45, "correction_included_in_hse06_ev": 0.29, "bonds_of_the_added_Cl": "O at 1.68, Al at 2.49, Al at 2.57 Å", "new_bonds_between_anions": ["O22–Cl111 at 1.68 Å"], "other_minima": [{"uncorrected_energy_over_this_in_hse06_ev": 1.34, "unpaired_electrons": 2, "carriers": "some trapped elsewhere in the film"}], "unpaired_electrons_tried_in_either_method": [0, 2], "starts": {"HSE06": 3, "r²SCAN": 20}, "largest_force_ev_per_angstrom": 0.016, "relaxed_positions_of_atoms_that_moved_over_0.15_angstrom": {"Al3": [6.23, 8.59, 7.84], "Al5": [7.39, 2.73, -0.15], "Al7": [8.67, 9.31, 8.28], "Al12": [5.38, 7.01, 3.47], "Al13": [10.28, 10.53, 10.5], "Al14": [8.36, 4.86, 8.04], "Al15": [10.35, 1.9, 5.36], "Al19": [0.5, 7.76, 9.22], "O21": [8.7, 6.78, 11.71], "O22": [9.08, 8.84, 5.37], "O23": [6.88, 4.81, 6.97], "O25": [10.15, 8.45, 7.92], "O27": [8.93, 6.12, 6.81], "O28": [6.32, 1.12, -0.28], "O29": [7.38, 1.99, 1.76], "O30": [6.32, 7.22, 6.8], "O39": [6.83, 7.93, 4.29], "O42": [9.3, 10.93, 1.22], "O45": [0.98, 1.03, 5.34], "O47": [4.23, 6.86, 8.63], "O49": [7.55, 3.07, 8.57], "O50": [1.84, 8.02, 4.52], "O51": [10.97, 3.53, 5.58], "O52": [9.14, 1.71, 6.6], "O55": [0.83, 6.61, 7.75], "O58": [0.02, 6.48, 10.24], "O60": [7.26, 8.55, 1.18], "O61": [11.4, 0.75, 2.43], "O62": [11.18, 1.5, 10.3], "O63": [6.99, 6.06, 2.9], "O72": [9.15, 0.14, 9.17], "O73": [9.46, 1.66, 3.78], "O75": [7.45, 8.34, 9.15], "O82": [10.23, 8.77, 2.66], "Zr95": [7.57, 2.64, 3.68], "Zr101": [7.17, 10.49, 1.3], "Zr103": [10.33, 7.28, 6.18], "Zr110": [9.75, 5.23, 10.91], "Cl111": [-0.54, 9.98, 5.45]}}, {"charge": "0", "unpaired_electrons": 1, "carriers": "on or beside the defect", "formation_energy_in_hse06_ev": 1.85, "formation_energy_in_r2scan_ev": 1.59, "bonds_of_the_added_Cl": "Al at 2.51, Zr at 2.62 Å", "atoms_with_most_spin": [{"atom": "O22", "spin": 0.51, "from_the_added_atom_angstrom": 2.3, "bonds": "Al at 2.02, Zr at 2.15, Zr at 2.18, Zr at 2.86 Å"}, {"atom": "Cl111", "spin": 0.36}], "unpaired_electrons_tried_in_either_method": [1], "starts": {"HSE06": 1, "r²SCAN": 24}, "largest_force_ev_per_angstrom": 0.018, "relaxed_positions_of_atoms_that_moved_over_0.15_angstrom": {"Al3": [6.08, 8.5, 8.01], "Al5": [7.37, 2.74, -0.32], "Al7": [8.61, 9.19, 8.04], "Al8": [7.51, 7.08, 10.42], "Al9": [6.15, 3.28, 7.3], "Al12": [5.39, 7.01, 3.45], "Al14": [8.42, 4.81, 8.0], "Al15": [10.38, 1.89, 5.31], "Al16": [9.81, 10.48, 2.97], "Al18": [3.36, 8.98, 5.08], "Al19": [0.55, 7.68, 9.29], "O21": [8.77, 6.76, 11.64], "O22": [8.65, 8.55, 6.12], "O23": [6.86, 4.93, 6.97], "O25": [10.2, 8.34, 8.05], "O27": [9.04, 5.98, 6.77], "O28": [6.42, 1.14, -0.24], "O29": [7.32, 1.9, 2.04], "O30": [6.32, 7.39, 6.66], "O33": [1.98, 3.39, 8.69], "O34": [10.09, 3.98, 8.17], "O35": [9.37, 4.04, 2.17], "O36": [2.25, 9.45, 6.75], "O38": [6.63, 0.96, 4.82], "O39": [6.82, 7.9, 4.2], "O41": [0.68, 3.85, 0.74], "O42": [9.3, 10.89, 1.21], "O44": [4.62, 9.46, 8.39], "O45": [1.08, 1.22, 5.28], "O47": [4.55, 7.08, 8.61], "O49": [7.56, 3.1, 8.45], "O50": [1.84, 7.99, 4.5], "O51": [10.9, 3.55, 5.58], "O52": [9.12, 1.69, 6.52], "O55": [0.87, 6.53, 7.79], "O56": [3.35, 5.09, -0.06], "O58": [0.17, 6.37, 10.31], "O60": [7.31, 8.56, 1.11], "O61": [11.39, 0.74, 2.46], "O65": [4.8, 4.16, 8.17], "O70": [3.93, 2.38, 10.17], "O71": [8.93, 2.84, 10.46], "O72": [9.15, -0.01, 9.04], "O73": [9.44, 1.67, 3.77], "O75": [7.49, 8.18, 9.06], "O77": [5.69, 3.17, 5.53], "O79": [8.35, 4.24, 4.65], "O80": [0.35, 5.93, 2.54], "O81": [8.24, 5.58, 9.55], "O82": [10.26, 8.75, 2.58], "O84": [8.11, 9.87, 3.31], "O85": [4.96, 9.74, 5.75], "O87": [7.09, 9.88, 7.35], "Zr95": [7.44, 2.58, 3.93], "Zr97": [1.16, 7.89, 2.63], "Zr99": [7.52, 6.07, 5.26], "Zr101": [7.19, 10.5, 1.4], "Zr102": [6.92, 9.62, 5.33], "Zr103": [10.39, 7.31, 6.25], "Zr104": [9.56, 1.96, 8.38], "Zr110": [9.78, 5.15, 10.88], "Cl111": [-0.52, 9.81, 5.47]}}, {"charge": "−1", "unpaired_electrons": 0, "lowest_of_the_charges_tried_at_fermi_levels": "above 1.67 eV", "formation_energy_in_hse06_ev": 2.99, "formation_energy_in_r2scan_ev": 2.04, "correction_included_in_hse06_ev": -0.08, "bonds_of_the_added_Cl": "Al at 2.39, Zr at 2.60 Å", "unpaired_electrons_tried_in_either_method": [0], "starts": {"HSE06": 2, "r²SCAN": 11}, "largest_force_ev_per_angstrom": 0.026, "relaxed_positions_of_atoms_that_moved_over_0.15_angstrom": {"Al2": [6.11, 5.17, 1.55], "Al3": [6.16, 8.68, 7.91], "Al5": [7.37, 2.74, -0.28], "Al7": [8.65, 9.17, 8.01], "Al11": [1.55, 1.74, 9.32], "Al12": [5.42, 7.0, 3.44], "Al14": [8.45, 4.79, 8.03], "Al15": [10.41, 1.91, 5.31], "Al16": [9.84, 10.48, 3.0], "Al19": [0.54, 7.73, 9.27], "O21": [8.76, 6.79, 11.6], "O22": [8.45, 8.2, 6.21], "O23": [6.89, 4.95, 7.04], "O25": [10.26, 8.43, 7.99], "O27": [9.21, 5.88, 6.81], "O28": [6.42, 1.12, -0.24], "O29": [7.31, 1.94, 2.02], "O30": [6.16, 7.35, 6.81], "O32": [6.06, 6.41, 0.18], "O33": [1.97, 3.39, 8.68], "O34": [10.12, 3.95, 8.25], "O35": [9.34, 4.05, 2.2], "O38": [6.69, 1.02, 4.79], "O39": [6.82, 7.92, 4.23], "O41": [0.66, 3.87, 0.76], "O42": [9.3, 10.92, 1.25], "O45": [1.17, 1.36, 5.31], "O47": [4.15, 6.86, 8.61], "O49": [7.58, 3.07, 8.48], "O50": [1.83, 8.01, 4.5], "O51": [10.86, 3.6, 5.6], "O52": [9.16, 1.71, 6.52], "O54": [0.59, 1.24, 7.9], "O58": [0.1, 6.38, 10.22], "O60": [7.31, 8.59, 1.08], "O61": [11.41, 0.77, 2.49], "O63": [7.0, 6.15, 2.73], "O65": [4.79, 4.1, 8.18], "O70": [3.94, 2.36, 10.17], "O72": [9.14, -0.02, 9.07], "O73": [9.45, 1.72, 3.77], "O75": [7.48, 8.23, 9.03], "O76": [3.47, 2.53, 4.79], "O77": [5.74, 3.19, 5.56], "O79": [8.32, 4.35, 4.67], "O81": [8.21, 5.59, 9.56], "O82": [10.24, 8.75, 2.53], "O84": [8.12, 9.87, 3.31], "O87": [7.21, 9.98, 7.28], "Zr93": [8.39, 7.76, 2.7], "Zr94": [4.78, 5.85, 7.04], "Zr95": [7.46, 2.69, 3.92], "Zr96": [2.19, 1.66, 3.42], "Zr97": [1.13, 7.9, 2.64], "Zr98": [10.41, 2.4, 1.58], "Zr99": [7.56, 6.28, 5.51], "Zr101": [7.2, 10.53, 1.4], "Zr102": [7.06, 9.66, 5.26], "Zr103": [10.39, 7.39, 6.2], "Zr104": [9.56, 1.93, 8.39], "Zr110": [9.77, 5.17, 10.88], "Cl111": [-0.52, 9.86, 5.39]}}]}